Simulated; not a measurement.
{"formula": "Ba2AgTe", "space_group": "Cmcm", "property": "relaxed structure and formation energy", "method": {"name": "r²SCAN+rVV10", "program": "dft"}, "notes": ["A learned potential took the relaxation's first steps, and DFT finished it. No distortion of lower symmetry was looked for, except any that an order of spins or orbitals brings, so the crystal may be unstable against one.", "The values with spin–orbit coupling rest on a further run, with no atom moved. All the others leave it out.", "The hull is built from a list of measured and predicted phases of these elements, in the same method. Most of those were relaxed by a learned potential and then loosely by DFT, which in a few left the potential's cell as it was.", "In our tests the cohesive energies of 22 transition metals missed by 0.4 eV per atom on average, and a compound carries its elements' errors in proportion.", "The states at the Fermi level are averaged over about 0.1 eV.", "A label such as Ba1 counts that element's sites, in the structure's order.", "The formation energy is relative to bcc Ba, fcc Ag and trigonal Te.", "Our list of phases has no other structure of this formula, so none was compared."], "structure": {"cell": {"a": 4.818, "b": 26.871, "c": 4.968}, "sites": [["Ba", "4c", 0, 0.0611, 0.25], ["Ba", "4c", 0, 0.3177, 0.25], ["Ag", "4c", 0, 0.47, 0.25], ["Te", "4c", 0, 0.1887, 0.25]], "relaxed_in": "r²SCAN+rVV10", "before_relaxation": {"source": "a calculated one from the Alexandria database", "space_group": "Cmcm", "cell": {"a": 4.881, "b": 27.666, "c": 4.988}, "sites": [["Ba", "4c", 0, 0.0627, 0.25], ["Ba", "4c", 0, 0.3142, 0.25], ["Ag", "4c", 0, 0.4703, 0.25], ["Te", "4c", 0, 0.1879, 0.25]]}}, "values": {"formation_energy_eV_per_atom": -1.112, "energy_above_hull_meV_per_atom": 66, "cohesive_energy_eV_per_atom": 3.64, "band_gap_eV": 0.0, "states_at_fermi_level_per_eV_per_atom": 0.72, "unenhanced_sommerfeld_coefficient_mJ_per_K2_per_mol_of_atoms": 1.69, "density_g_per_cm3": 5.27, "volume_Å3_per_atom": 40.2, "magnetic_order": "none", "formation_energy_with_spin_orbit_eV_per_atom": -1.109, "band_gap_with_spin_orbit_eV": 0.0, "states_at_fermi_level_with_spin_orbit_per_eV_per_atom": 0.72, "dimensions_of_bonding": 3, "is_polar": false, "nearest_neighbours_Å": {"Ag–Ag": 2.96, "Ba–Te": 3.43}, "neighbours": {"Ba1": "1 Te at 3.43 Å and 6 Ag (2 at 3.43 and 4 at 3.56 Å)", "Ba2": "5 Te (4 at 3.46 and 1 at 3.47 Å) [BaTe₅ square pyramid]", "Ag": "2 Ag at 2.96 Å (114° apart) and 6 Ba (2 at 3.43 and 4 at 3.56 Å)", "Te": "6 Ba (1 at 3.43, 4 at 3.46 and 1 at 3.47 Å) [TeBa₆ octahedron]"}, "lowest_mixture_of_other_formulas": [{"formula": "BaAg", "space_group": "Pnma", "share_of_atoms": 0.5, "formation_energy_eV_per_atom": -0.242, "structure_is_from": "the Materials Project"}, {"formula": "BaTe", "space_group": "Fm-3m", "share_of_atoms": 0.5, "formation_energy_eV_per_atom": -2.114, "structure_is_from": "the Materials Project"}], "energy_above_that_mixture_meV_per_atom": 66}, "notes_on_the_results": {"notes": ["Through its 1 Te, Ba1 shares corners with 5 Ba (Ba–Te–Ba 87 to 180°). Through its 5 Te, Ba2 shares edges with 8 Ba, and corners with 9 Ba (Ba–Te–Ba 87 to 180°). That count leaves out Ag.", "Weak moments appear on a coarse mesh of k-points, but not on the finest."], "on_the_method": {"known_error": "On compounds with a large volume per atom in our tests, it missed measured formation enthalpies by 0.06 eV per atom and volumes by 1.7% on average. Its competing phases and elements may have used any of our builds. Put on one zero, their energies agreed within 0.13 meV per atom in nine of ten, but about one magnetic run in fifty ended in another state."}}, "run_times": {"relaxation_and_ground_state": ["The learned potential PET-MAD, first guess at the structure, which DFT may not use (8 atoms): 10 s on 4 vCPUs (AMD EPYC).", "r²SCAN+rVV10 single point, 5 runs (8 atoms): from 12 s (100 k-points, light settings) to 21 s (100 k-points, spin-polarised, light settings) on 4 vCPUs (AMD EPYC), summing to 84 s.", "r²SCAN+rVV10 relaxation, 3 runs (8 atoms, spin-polarised, 6 steps): from 26 s (120 k-points) to 88 s (280 k-points) on 16 vCPUs (AMD EPYC), summing to 2.6 min.", "r²SCAN+rVV10 single point with band energies (8 atoms, 160 k-points, bands at 150 k-points): 12 s on 16 vCPUs (AMD EPYC).", "r²SCAN+rVV10 single point with density of states (8 atoms, 72 k-points, 576-point k-mesh for the density of states): 18 s on 16 vCPUs (AMD EPYC).", "r²SCAN+rVV10+SOC single point with density of states (8 atoms, 72 k-points, 576-point k-mesh for the density of states): 33 s on 16 vCPUs (AMD EPYC).", "Together these used 65 vCPU-minutes."]}}